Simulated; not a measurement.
{"property": "how strain changes a point defect's energies", "host": "C11b MoSi2", "formula": "MoSi2", "defect": "Re on a site of Mo", "symbol": "Re_Mo", "method": "Plane-wave PAW DFT, in a supercell of 108 sites with 6×6×4 k-points, Methfessel–Paxton smearing of 0.2 eV and the defect's own symmetry, at 0 K and without vibrations, dispersion or spin–orbit coupling. It started on that site and was rattled and relaxed, and no other site was searched. PBEsol relaxed the atoms to 0.005 eV/Å without strain, and to 0.01 at each strain of the series. r²SCAN and RPBE each moved the atoms again, without strain. Each method has its own lattice and elastic constants, and its cutoff's middle is 390 eV in PBEsol, 450 eV in r²SCAN and 390 eV in RPBE. Each relaxed cell was searched for lower electronic states of that symmetry. A strained one starts from the unstrained structure and magnetic order, so another form may come lower under strain. Dipoles come from the stress less the perfect supercell's, averaged over the defect's own symmetry.", "known_error": "On about 4×4×4 k-points the main method (PBEsol, or RPBE in Fe, Co and Ni) missed 63 measured volumes of solutes and vacancies in elemental metals by just over 25% of their mean size on average, with every clear sign right, which narrowly fails a mark that was set beforehand. It was worst in iron and for both vacancies that were checked, whose contractions came out about twice the measured ones. No compound was checked. The series' departures from straight lines depend on the k-mesh, and are unsure.", "definitions": "Strain and stress are positive in tension. The conventional cell's a lies along x and its b in the plane of x and y, and tensors are listed as xx, yy, zz, yz, xz and xy. The elastic dipole is minus the formation energy's slope in the strain, with the atoms' chemical potentials fixed. The relaxation volume is that energy's slope in the pressure, where 1 Å³ is 6.24 meV/GPa. It's the crystal's change of volume at a fixed number of sites. An atom's listed neighbours are only its nearest, and may leave out bonds that are over about a tenth longer. Under biaxial strain the crystal is a film on the named plane with a free face, and under uniaxial stress a bar along the named direction with free sides, both by linear elasticity.", "notes": ["In this host the slopes under biaxial strain or uniaxial stress may depend on the k-mesh. In three of eight repeats on a finer k-mesh in non-cubic metals, a single defect's slope under biaxial strain or uniaxial stress moved by 12 to 17%, while its volume held."], "host_crystal": {"space_group": "I4/mmm", "a_b_c_Å": {"PBEsol": [3.19, 3.19, 7.82], "r²SCAN": [3.202, 3.202, 7.818], "RPBE": [3.231, 3.231, 7.904]}, "volume_per_atom_Å3": {"PBEsol": 13.27, "r²SCAN": 13.36, "RPBE": 13.75}, "bulk_modulus_GPa": {"PBEsol": 219, "r²SCAN": 218, "RPBE": 198}, "elastic_constants_in_PBEsol_GPa": {"C11": 416, "C12": 121, "C13": 95, "C33": 523, "C44": 206, "C66": 201}}, "structure_in_PBEsol": {"point_group_within_0.04_Å": "4/mmm", "in_words": "One Re has 10 Si at 2.61 to 2.63 Å, and lies on a site of Mo, which in the perfect crystal has 10 neighbours at a mean 2.60 Å.", "nearest_atoms_Å": ["Re 0.00 0.00 0.00", "Si 1.60 -1.60 -1.29", "Si 1.60 -1.60 1.29", "Si -1.60 1.60 -1.29", "Si -1.60 1.60 1.29", "Si -1.60 -1.60 -1.29", "Si -1.60 -1.60 1.29", "Si 1.60 1.60 -1.29", "Si 1.60 1.60 1.29", "Si 0.00 0.00 2.63", "Si 0.00 0.00 -2.63"]}, "Bader_charges_and_volumes_in_PBEsol": "Re -0.70 e and 17.4 Å³; the perfect host's Mo +0.04 e and 14.7 Å³; the perfect host's Si -0.02 e and 12.6 Å³", "elastic_dipole_eV": {"PBEsol": [-0.7, -0.7, -4.9, 0.0, 0.0, 0.0], "r²SCAN": [-1.0, -1.0, -5.1, 0.0, 0.0, 0.0], "RPBE": [-0.7, -0.7, -4.9, 0.0, 0.0, 0.0]}, "relaxation_volume_Å3": {"PBEsol": -1.4, "r²SCAN": -1.6, "RPBE": -1.5}, "slopes_of_the_formation_energy": {"meV_per_%_of_biaxial_strain": {"(0 0 1)": {"PBEsol": -3, "r²SCAN": 2, "RPBE": -3}}, "meV_per_%_of_strain_under_uniaxial_stress": {"[1 0 0]": {"PBEsol": -1, "r²SCAN": 1, "RPBE": -1}}}, "agreement_of_the_methods": "Each of the defect's volumes and slopes has 3 methods. Of the 1 that aren't close to zero, they agree on every sign, and their range is a median 8% of the largest size.", "series_in_PBEsol": {"hydrostatic_pressure": {"volume_change_%": [-1.5, 0.0, 1.5], "pressure_GPa": [3.39, 0.0, -3.16], "defect": {"change_in_formation_energy_meV": [-29, 0, 29], "mean_distance_from_Re_to_its_10_nearest_Si_Å": [2.599, 2.611, 2.624]}}, "biaxial_strain_on_(0 0 1)": {"strain_%": [-2.0, -1.0, 0.0, 1.0, 2.0], "stress_GPa": [-10.84, -5.22, 0.0, 4.82, 9.27], "volume_change_per_unit_strain": 1.64, "defect": {"change_in_formation_energy_meV": [7, 4, 0, -3, -6], "mean_distance_from_Re_to_its_10_nearest_Si_Å": [2.588, 2.6, 2.611, 2.622, 2.634]}}, "uniaxial_stress_along_[1 0 0]": {"strain_%": [-1.0, 0.0, 1.0], "stress_GPa": [-3.78, 0.0, 3.65], "volume_change_per_unit_strain": 0.61, "defect": {"change_in_formation_energy_meV": [-2, 0, -4], "mean_distance_from_Re_to_its_10_nearest_Si_Å": [2.607, 2.611, 2.615]}}}, "run_times": ["PBEsol relaxation, in the DFT code (108 atoms): 17 s on 32 vCPUs (AMD EPYC).", "PBEsol relaxation and search for lower states of the perfect supercell, in the DFT code (108 atoms): 67 s on 32 vCPUs (AMD EPYC).", "PBEsol relaxation and search for lower states, in the DFT code (108 atoms): 131 s on 32 vCPUs (AMD EPYC).", "PBEsol relaxations and searches for lower states under strain of the perfect supercell, in the DFT code, 3 runs (108 atoms): 133 to 243 s each on 32 vCPUs (AMD EPYC).", "PBEsol relaxations and searches for lower states under strain, in the DFT code, 3 runs (108 atoms): 327 to 1,587 s each on 32 vCPUs (AMD EPYC, Intel Xeon).", "r²SCAN relaxation and search for lower states of the perfect supercell, in the DFT code (108 atoms): 162 s on 32 vCPUs (AMD EPYC).", "r²SCAN relaxation and search for lower states, in the DFT code (108 atoms): 243 s on 32 vCPUs (AMD EPYC).", "RPBE relaxation and search for lower states of the perfect supercell, in the DFT code (108 atoms): 75 s on 32 vCPUs (AMD EPYC).", "RPBE relaxation and search for lower states, in the DFT code (108 atoms): 448 s on 32 vCPUs (Intel Xeon)."]}